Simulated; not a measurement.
{"formula": "ZnMnGe2O6", "space_group": "C2/c", "property": "magnetic ground state among collinear orders", "method": {"name": "r²SCAN+U (U = 1.7 eV on Mn)", "program": "dft", "known_error": "On oxides and halides with a U in our tests, it told rightly whether a magnet has a net moment or is an antiferromagnet in 158 of 184, missed measured ordered moments by 0.3 μB on average, and gave an order to 10 of 11 that really have none. Its competing phases and elements may have used one too. Put on one zero, their energies agreed within 0.13 meV per atom in nine of ten, but about one magnetic run in fifty ended in another state."}, "notes": ["The moments are spins alone, and a site's is that within a sphere whose radius is about 0.4 of its atom's shortest bond.", "A label such as O2 counts that element's sites, in the structure's order.", "In our tests on oxides of divalent Mn or Ni, the gap in r²SCAN with a U was mostly too narrow, by up to 1.8 eV."], "caution": "Some of these results are doubtful; see the notes after them.", "values": {"magnetic_order": "antiferromagnetic", "kind_of_order_is_decided_in_this_method": true, "net_moment_μB_per_formula_unit": 0.0, "site_moments_μB": {"Mn": [4.25, -4.25], "O2": [0.04, -0.04]}, "list_of_orders": [{"order": "the ground state's order (spins opposed in none of the Mn–Mn pairs at 3.37 Å, all at 5.59 Å and all at 6.90 Å)", "energy_meV_per_magnetic_atom": -1.6}, {"order": "spins opposed in half of the Mn–Mn pairs at 3.37 Å, all at 5.59 Å and half at 6.90 Å", "energy_meV_per_magnetic_atom": -1.1}, {"order": "spins opposed in none of the Mn–Mn pairs at 3.37 Å, half at 5.59 Å and half at 6.90 Å", "energy_meV_per_magnetic_atom": -0.8}, {"order": "spins opposed in half of the Mn–Mn pairs at 3.37 Å, half at 5.59 Å and all at 6.90 Å", "energy_meV_per_magnetic_atom": -0.7}, {"order": "spins opposed in all of the Mn–Mn pairs at 3.37 Å, all at 5.59 Å and none at 6.90 Å", "energy_meV_per_magnetic_atom": -0.7}, {"order": "parallel spins", "energy_meV_per_magnetic_atom": 0}]}, "structure": {"cell": {"a": 10.026, "b": 9.486, "c": 5.496, "beta": 109.52}, "sites": [["Zn", "4e", 0, 0.2334, 0.25], ["Mn", "4e", 0, 0.8974, 0.25], ["Ge", "8f", 0.1943, 0.4143, 0.7291], ["O", "8f", 0.1166, 0.2552, 0.6026], ["O", "8f", 0.1202, 0.0834, 0.1521], ["O", "8f", 0.136, 0.4526, 0.992]], "relaxed_in": "r²SCAN+U (U = 1.7 eV on Mn)", "starting_structure": "a calculated one from the Materials Project"}, "ground_state": {"method": "r²SCAN+U", "program": "dft", "energy_above_hull_meV_per_atom": 21}, "notes_on_the_results": {"notes": ["By their coarse meshes of k-points, the list's energies can be several meV off.", "Spins are parallel out to 5.50 Å, and opposed in all of the Mn–Mn pairs at 5.59 Å and in all at 6.90 Å. The spins form alternating (100) layers, 4.7 Å apart.", "This is the lowest state found from ten collinear starts. The list's distances and energies, per Mn, are from rougher runs with fewer k-points, on the structure relaxed from parallel spins. With the full k-points, and relaxed only where that promised a gain, this state lies 1.6 meV per Mn below parallel spins. Relaxing this order promised next to no gain, so its structure is the one to which the parallel start relaxed. The list leaves out further states, from −0.4 up."]}}